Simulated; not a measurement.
{"formula": "Sr4RuO6", "space_group": "R-3c", "property": "magnetic ordering temperature, exchange couplings and magnons", "method": {"name": "r²SCAN fit to collinear orders' energies, with a classical Monte Carlo", "program": "The DFT code and UppASD 6.0.2", "known_error": "On insulators in our tests, it came within a quarter of the measured ordering temperature for 8 of 17, and was mostly too high."}, "notes": ["The couplings are from the energies of collinear orders, with the relaxed crystal held. 10 runs were made, in cells of up to 44 atoms. The k-meshes have 27 to 54 points.", "The magnons are from linear spin-wave theory without anisotropy.", "The Curie–Weiss temperature is much rougher than an ordering temperature, and can have the wrong sign where couplings compete.", "A coupling's neighbours are the number of such pairs that an atom of its first site has, on average.", "With the same couplings, quantum spins S would have mean-field and Curie–Weiss temperatures (S + 1)/S times as large as these classical ones.", "The remaining notes are on the crystal's structure and ground state.", "r²SCAN can choose the wrong magnetic order, or give one to a crystal that really has none."], "caution": "The crystal's structure or ground state is in some doubt; see the notes after the results.", "structure": {"cell": {"a": 9.791, "c": 11.759}, "sites": [["Sr", "6a", 0, 0, 0.25], ["Sr", "18e", 0.3639, 0, 0.25], ["Ru", "6b", 0, 0, 0], ["O", "36f", 0.0275, 0.1842, 0.4018]], "relaxed_in": "r²SCAN", "starting_structure": "a calculated one from the Alexandria database"}, "values": {"neel_temperature_K": 17, "mean_field_temperature_K": 25, "curie_weiss_temperature_K": -31, "model_keeps_the_order": true, "magnon_bandwidth_meV": 6.6, "fastest_magnon_speed_km_per_s": 4.1, "slowest_magnon_speed_km_per_s": 1.6, "mean_spins_with_what_they_induce_μB": {"Ru": 2.0}, "chief_couplings": [{"pair": "Ru–Ru", "distance_Å": 5.98, "neighbours": 6, "spins": "opposed", "J_meV": -1.2}, {"pair": "Ru–Ru", "distance_Å": 6.88, "neighbours": 6, "spins": "parallel", "J_meV": -0.14}]}, "ground_state": {"method": "r²SCAN", "program": "dft", "energy_above_hull_meV_per_atom": 0, "magnetic_order": "antiferromagnetic"}, "notes_on_the_results": {"notes": ["They are fitted to E = −Σ J e·e over pairs of unit vectors, so a positive J favours parallel spins. There are 3 couplings, out to 6.9 Å, which take in those of longer bonds. Of the couplings, 1 is too small to tell from none, and taken as none. The fit misses the energies by 0.03 meV per spin, where those energies span 7.2 meV per spin.", "All of one atom's couplings add up to: Ru +6.35 meV. In such a sum each counts as positive where it favours this order. In the model, parallel spins lie 7.2 meV per spin above this order, with the structure held.", "In the model this order is stable against every small turn, so no spiral, canting or other order lies lower.", "The remaining notes are on the crystal's structure and ground state.", "Without a U, the gap in r²SCAN of a compound with moments on an open d shell can be several times too narrow.", "The ground state leaves out spin–orbit coupling, which is strong on Ru, and can change or remove the moments, and with them the order and any gap."]}, "run_times": {"this_property": ["r²SCAN single point, 9 runs (spin-polarised): from 7 s (22 atoms, 54 k-points) to 40 s (44 atoms, 30 k-points) on 16 vCPUs (AMD EPYC), summing to 3.6 min.", "r²SCAN single point (22 atoms, 54 k-points, spin-polarised): 19 s on 4 vCPUs (AMD EPYC).", "UppASD, classical Heisenberg Monte Carlo temperature scan with the model's ground state and spin waves (2 spins and 12 couplings per cell, supercells of some thousands of spins): 27 s on 16 vCPUs (AMD EPYC).", "Together these used 66 vCPU-minutes."]}}